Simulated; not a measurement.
{"formula": "Rh3Zn5", "space_group": "Cmmm", "property": "relaxed structure and formation energy", "method": {"name": "r²SCAN", "program": "dft", "known_error": "On alloys and other crystals with few anions or none in our tests, it missed measured formation enthalpies by 0.05 eV per atom and volumes by 1.5% on average. Its competing phases and elements may have used one too. Put on one zero, their energies agreed within 0.13 meV per atom in nine of ten, but about one magnetic run in fifty ended in another state."}, "notes": ["A learned potential took the relaxation's first steps, and DFT finished it. No distortion of lower symmetry was looked for, except any that an order of spins or orbitals brings, so the crystal may be unstable against one.", "The hull is built from a list of measured and predicted phases of these elements, in the same method. Most of those were relaxed by a learned potential and then loosely by DFT, which in a few left the potential's cell as it was.", "In our tests the cohesive energies of 22 transition metals missed by 0.4 eV per atom on average, and a compound carries its elements' errors in proportion.", "The states at the Fermi level are averaged over about 0.1 eV.", "A label such as Rh1 counts that element's sites, in the structure's order.", "The formation energy is relative to fcc Rh and hcp Zn.", "Our list of phases has no other structure of this formula, so none was compared."], "structure": {"cell": {"a": 6.336, "b": 8.146, "c": 4.15}, "sites": [["Rh", "2a", 0, 0, 0], ["Rh", "4j", 0, 0.2715, 0.5], ["Zn", "2b", 0.5, 0, 0], ["Zn", "4e", 0.25, 0.25, 0], ["Zn", "4h", 0.2249, 0, 0.5]], "relaxed_in": "r²SCAN", "before_relaxation": {"source": "a calculated one from the Alexandria database", "space_group": "Cmmm", "cell": {"a": 6.853, "b": 7.96, "c": 4.094}, "sites": [["Rh", "2a", 0, 0, 0], ["Rh", "4j", 0, 0.2779, 0.5], ["Zn", "2b", 0.5, 0, 0], ["Zn", "4e", 0.25, 0.25, 0], ["Zn", "4h", 0.222, 0, 0.5]]}}, "values": {"formation_energy_eV_per_atom": -0.435, "energy_above_hull_meV_per_atom": 3, "cohesive_energy_eV_per_atom": 3.39, "band_gap_eV": 0.0, "states_at_fermi_level_per_eV_per_atom": 0.25, "unenhanced_sommerfeld_coefficient_mJ_per_K2_per_mol_of_atoms": 0.59, "density_g_per_cm3": 9.86, "volume_Å3_per_atom": 13.39, "magnetic_order": "none", "dimensions_of_bonding": 3, "is_polar": false, "nearest_neighbours_Å": {"Rh–Zn": 2.52, "Zn–Zn": 2.58}, "neighbours": {"Rh1": "8 Zn (4 at 2.52 and 4 at 2.58 Å) and 4 Rh at 3.03 Å", "Rh2": "10 Zn at 2.55 to 2.79 Å and 2 Rh at 3.03 Å", "Zn1": "8 Zn (4 at 2.58 and 4 at 2.71 Å) and 4 Rh at 2.79 Å", "Zn2": "6 Rh (2 at 2.58 and 4 at 2.62 Å) and 6 Zn (2 at 2.58 and 4 at 2.91 Å)", "Zn3": "6 Rh (2 at 2.52, 2 at 2.55 and 2 at 2.63 Å) and 7 Zn (2 at 2.71, 1 at 2.85 and 4 at 2.91 Å)"}, "lowest_mixture_of_other_formulas": [{"formula": "RhZn2", "space_group": "Cmcm", "share_of_atoms": 0.562, "formation_energy_eV_per_atom": -0.428, "structure_is_from": "Alexandria"}, {"formula": "Rh3Zn4", "space_group": "R-3", "share_of_atoms": 0.438, "formation_energy_eV_per_atom": -0.451, "structure_is_from": "Alexandria"}], "energy_above_that_mixture_meV_per_atom": 3}, "notes_on_the_results": {"notes": ["No lower state came from starting with parallel spins."]}, "run_times": {"relaxation_and_ground_state": ["The learned potential PET-MAD, first guess at the structure, which DFT may not use (8 atoms): 11 s on 4 vCPUs (Intel Xeon).", "r²SCAN single point, 5 runs (8 atoms): from 6 s (90 k-points, spin-polarised) to 15 s (768 k-points) on 4 vCPUs, summing to 51 s.", "r²SCAN relaxation, 2 runs (8 atoms): 30 s (360 k-points, 10 steps) and 32 s (336 k-points, 9 steps) on 4 vCPUs (Intel Xeon).", "r²SCAN single point with band energies (8 atoms, 448 k-points, bands at 346 k-points): 17 s on 4 vCPUs (AMD EPYC 9R45).", "Together these used 9.4 vCPU-minutes."]}}